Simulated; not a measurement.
{"formula": "Ba2LuBiO6", "space_group": "R-3", "property": "Seebeck coefficient against doping and temperature", "of": {"carriers": "holes"}, "method": {"name": "Boltzmann equation at a constant relaxation time, on HSE06's bands with spin–orbit coupling", "program": "The DFT code and BoltzTraP2 26.3.1", "known_error": "In our only tests with gaps over 1 eV in r²SCAN, on three oxides and TiCoSb, whose gaps reach 2.2 eV, it fell short of all 14 measured coefficients, typically by a third. Our tests had bands that were fitted to HSE06's levels at fewer k-points."}, "notes": ["Each mass is that of one parabolic band with as many holes and the same conductivity or Seebeck coefficient.", "The values without an axis are for grains of all orientations side by side.", "While one sign of carrier conducts, the coefficient depends on how the relaxation time changes with energy, and not on its length. The second set of values has scattering in proportion to the density of states, which in doped crystals missed measurements by more, nearly always falling short, and sometimes had the wrong sign.", "Doping only moves the Fermi level in the static crystal's bands, which is crude at 10²¹ per cm³. Phonon drag and polarons are left out, and whether the crystal can be so doped or so heated isn't calculated.", "The remaining notes are on the crystal's structure and ground state.", "The gap in r²SCAN is typically 20 to 30% too narrow, by our tests."], "caution": "Some of these results are doubtful; see the notes after them.", "structure": {"cell": {"a": 6.038, "c": 14.723}, "sites": [["Ba", "6c", 0, 0, 0.2502], ["Lu", "3a", 0, 0, 0], ["Bi", "3b", 0, 0, 0.5], ["O", "18f", 0.007, 0.4683, 0.2486]], "relaxed_in": "r²SCAN", "starting_structure": "a calculated one from the Materials Project"}, "values": {"net_doping_per_cm3": [1e+18, 1e+19, 1e+20, 1e+21], "seebeck_coefficient_microvolt_per_K": {"300 K": [701, 503, 311, 143], "600 K": [798, 600, 402, 211], "900 K": [844, 646, 448, 252]}, "seebeck_coefficient_with_scattering_by_density_of_states_microvolt_per_K": {"300 K": [599, 402, 214, 77], "600 K": [720, 522, 326, 145], "900 K": [784, 586, 389, 199]}, "seebeck_coefficient_by_axis_microvolt_per_K": {"a": {"300 K": [705, 508, 315, 148], "600 K": [802, 603, 406, 213], "900 K": [846, 648, 449, 254]}, "c": {"300 K": [694, 496, 303, 135], "600 K": [792, 594, 397, 206], "900 K": [841, 643, 445, 250]}}, "conductivity_over_relaxation_time_1e18_per_ohm_m_s": {"300 K": [0.025, 0.25, 2.5, 23], "600 K": [0.019, 0.19, 1.9, 18], "900 K": [0.015, 0.15, 1.5, 14]}, "conductivity_over_relaxation_time_by_axis_1e18_per_ohm_m_s": {"a": {"300 K": [0.023, 0.23, 2.2, 21], "600 K": [0.018, 0.18, 1.8, 17], "900 K": [0.014, 0.14, 1.4, 13]}, "c": {"300 K": [0.03, 0.3, 2.9, 26], "600 K": [0.021, 0.21, 2.1, 19], "900 K": [0.016, 0.16, 1.6, 15]}}, "fermi_level_below_the_valence_band_top_eV": {"300 K": [-0.13, -0.07, -0.01, 0.07], "600 K": [-0.35, -0.23, -0.11, 0.02], "900 K": [-0.58, -0.41, -0.23, -0.04]}, "conductivity_mass_in_electron_masses": {"300 K": [1.1, 1.1, 1.1, 1.2], "600 K": [1.5, 1.5, 1.5, 1.6], "900 K": [1.9, 1.9, 1.9, 2.0]}, "seebeck_mass_in_electron_masses": {"300 K": [5.0, 5.0, 5.1, 5.7], "600 K": [5.3, 5.3, 5.3, 5.3], "900 K": [5.0, 5.0, 5.0, 5.0]}, "highest_power_factor_over_relaxation_time_1e10_W_per_m_K2_s": {"300 K": 47, "600 K": 78, "900 K": 89}, "doping_at_that_power_factor_per_cm3": {"300 K": 1e+21, "600 K": 1e+21, "900 K": 1e+21}, "seebeck_coefficient_at_that_power_factor_microvolt_per_K": {"300 K": 143, "600 K": 211, "900 K": 252}, "gap_of_these_bands_eV": 3.38}, "ground_state": {"method": "r²SCAN", "program": "dft", "energy_above_hull_meV_per_atom": 0, "magnetic_order": "none"}, "notes_on_the_results": {"notes": ["HSE06's levels were calculated at every k-point. A rough fit to them, from r²SCAN's bands, served only to choose the first of those k-points.", "The bands have a gap of 3.38 eV, against a gap of 2.19 eV in r²SCAN with spin–orbit coupling.", "Within 0.3 eV of their top, the valence bands have maxima at the zone-boundary point k = (0.5, 0, 0.5) (3 valleys), at the zone-boundary point k = (0, 0, 1.5) (one valley, 0.06 eV lower), at the zone-boundary point k = (0.5, 0, 0.5) (3 valleys, 0.09 eV lower), at the zone-boundary point k = (0, 0.5, 1) (3 valleys, 0.13 eV lower) and further off at other points. Here k is in the reciprocal axes of the conventional cell. Valleys with a barrier of under 15 meV between them count as one. Where two bands cross, the interpolation can make the crossing look like a valley.", "The sums count the calculated bands' states within 1.2 eV of the band edges, with BoltzTraP2's limit on the Fermi function's argument (fd._FD_XMAX) set to 60. For the second set, our script finds the mean squared velocity at each energy in bins of 0.005 meV, on up to eight randomly shifted k-meshes.", "BoltzTraP2 interpolated the bands from 450 k-points that symmetry leaves distinct, and misses further points near the edges by about 2 meV. As a check, the sums were repeated with those further points in the interpolation, with other random shifts. That changes the given tables of Seebeck coefficients and conductivities by 1% or less, with a coefficient's size taken as at least 86 μV/K and at most 500.", "The highest power factor is sought among the dopings of 10¹⁷ to 10²¹ per cm³ that give the coefficient the carriers' own sign, and leave the Fermi level within 0.5 eV of the gap. At 300, 600 and 900 K it is still rising at one of those limits."]}, "run_times": {"this_property": ["r²SCAN+SOC single point with band energies, 8 runs (10 atoms, 4×4×4 k-mesh): from 9 s (bands at 6 k-points) to 33 s (bands at 117 k-points) on 16 vCPUs (AMD EPYC), summing to 2.6 min.", "Gaussian-process model of a hybrid's correction to the bands, 5 runs: 2 to 6 s each on 4 vCPUs (AMD EPYC), summing to 19 s.", "HSE06+SOC single point with band energies, 4 runs (10 atoms, 3×3×3 k-mesh, light settings): from 89 s to 2.0 min (both of those: bands at 16 k-points) on 16 vCPUs (AMD EPYC), summing to 6.8 min.", "HSE06+SOC single point with band energies, 5 runs (10 atoms, 3×3×3 k-mesh, light settings): from 2.2 min (bands at 26 k-points) to 19 min (bands at 175 k-points) on 16 vCPUs (Intel Xeon), summing to 50 min.", "BoltzTraP2, band interpolation and Boltzmann transport, 2 runs (10 atoms, 10 bands): 28 s (490 irreducible k-points) and 32 s (450 irreducible k-points) on 4 vCPUs (Intel Xeon).", "BoltzTraP2, band interpolation and search for valleys (10 atoms, 10 bands, 450 irreducible k-points): 4 s on 4 vCPUs (Intel Xeon).", "Together these used 16 vCPU-hours."]}}